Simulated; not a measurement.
{"formula": "Ba2V2O7", "space_group": "P-1", "property": "vacancy", "of": {"defect": "O vacancy", "site": ["O", "2i", 0.0937, 0.4421, 0.7008], "charge": 0}, "method": {"name": "r²SCAN supercell, relaxed in a fixed cell", "program": "dft", "known_error": "In 25 pure metals the vacancy's energy was 0.3 eV from the measured one on average and up to 1.1 eV off, and O's in twelve oxides 0.8 eV and up to 1.9; no alloy or metallic compound was checked, and of magnetic compounds only two oxides, whose O vacancies were 0.3 and 0.9 eV too high."}, "notes": ["It is in a supercell of 88 atoms that repeats every 10.3 Å.", "In the compound the chemical potential of O is at most its element's, and wherever it is lower, the vacancy costs less by as much.", "Only the neutral defect was calculated, though in a crystal with a gap a charged one may cost less.", "An element's sites are numbered in the order in which the structure lists them.", "The remaining notes are on the crystal's structure and ground state.", "In our tests on thirteen oxides of pentavalent V, the gap in r²SCAN was from 13% narrower than the measured one to 30% wider, and more often wider."], "caution": "The crystal's structure or ground state is in some doubt; see the notes after the results.", "structure": {"cell": {"a": 7.336, "b": 7.344, "c": 13.572, "alpha": 80.76, "beta": 87.63, "gamma": 89.63}, "sites": [["Ba", "2i", 0.0862, 0.3308, 0.1575], ["Ba", "2i", 0.2289, 0.741, 0.3449], ["Ba", "2i", 0.3304, 0.2844, 0.8581], ["Ba", "2i", 0.3605, 0.8702, 0.6417], ["V", "2i", 0.1575, 0.8092, 0.0841], ["V", "2i", 0.1719, 0.1961, 0.4134], ["V", "2i", 0.2301, 0.401, 0.6035], ["V", "2i", 0.4331, 0.8027, 0.8943], ["O", "2i", 0.0049, 0.3233, 0.9541], ["O", "2i", 0.0076, 0.1195, 0.3478], ["O", "2i", 0.0563, 0.9516, 0.1535], ["O", "2i", 0.091, 0.2854, 0.5248], ["O", "2i", 0.0937, 0.4421, 0.7008], ["O", "2i", 0.2911, 0.6627, 0.1585], ["O", "2i", 0.2951, 0.3525, 0.3357], ["O", "2i", 0.2977, 0.9229, 0.9782], ["O", "2i", 0.2992, 0.6676, 0.8362], ["O", "2i", 0.3145, 0.0166, 0.4474], ["O", "2i", 0.3133, 0.5977, 0.5392], ["O", "2i", 0.3974, 0.2601, 0.6536], ["O", "2i", 0.3973, 0.3172, 0.0476], ["O", "2i", 0.4801, 0.033, 0.1957]], "relaxed_in": "r²SCAN", "starting_structure": "a calculated one from the Materials Project"}, "values": {"formation_energy_with_its_atom_put_in_its_element_eV": 4.87, "element_as": "O₂ molecules", "change_of_net_moment_muB": 0.0}, "ground_state": {"method": "r²SCAN", "program": "dft", "energy_above_hull_meV_per_atom": 0, "magnetic_order": "none"}, "notes_on_the_results": {"notes": ["Of the sites that DFT relaxed, the cheapest is O5.", "The atom was taken from O12, but on relaxing, a neighbour on O5 moves into its place.", "Some of its spins oppose each other, with up to 0.6 μB on one atom. The crystal's gap in r²SCAN is 3.92 eV, and the vacancy leaves 2.0 electrons in it, about 3.1 eV above the valence band.", "A learned potential (PET-OMat) gave DFT its first guesses, and found no other low minimum by pushing the atoms around this vacancy. Also relaxed: O3 from its first guess, 0.03 eV higher (its largest move is O's 2.71 Å, its shortest new contact is O–V at 1.86 Å and its highest filled level lies about 3.3 eV above the valence band); O6 from its first guess, 0.05 eV higher (its largest move is O's 1.14 Å, its shortest new contact is O–V at 1.89 Å and its highest filled level lies about 3.2 eV above the valence band); O13 from its first guess, whose vacancy moves to a neighbouring O14 site, 0.13 eV higher; O3 from a pushed guess, 0.19 eV higher; O1 from its first guess, 0.23 eV higher; O7, 0.27 eV higher; O11 from the undistorted crystal, 0.31 eV higher; O10 from its first guess, 0.33 eV higher; O6 from the undistorted crystal, 0.33 eV higher; O13 from the undistorted crystal, 0.36 eV higher; O1 from the undistorted crystal, 0.46 eV higher; O10 from the undistorted crystal, 0.46 eV higher; and 1 more. Further sites were relaxed only with that potential, which puts O2, O9, O8 and O4 higher, though it can misrank them.", "The remaining notes are on the crystal's structure and ground state.", "Learned potentials relaxed some other structures of this formula and put them higher, and DFT didn't calculate them, so one may still be lower."]}, "run_times": {"this_property": ["The learned potential PET-OMat, relaxations of a supercell with a vacancy (87 atoms, 14 defect positions): 7.1 min on 16 vCPUs (AMD EPYC).", "r²SCAN relaxation in a fixed cell, 29 runs (4 k-points): from 38 s (87 atoms, 7 steps) to 2.2 min (87 atoms, spin-polarised, 9 steps) on 16 vCPUs (AMD EPYC), summing to 38 min.", "r²SCAN single point, 53 runs: from 17 s (44 atoms, 24 k-points) to 2.1 min (87 atoms, 12 k-points, spin-polarised) on 16 vCPUs, summing to 47 min.", "r²SCAN single point (44 atoms, 8 k-points): 23 s on 4 vCPUs (AMD EPYC).", "Together these used 25 vCPU-hours.", "Its runs, timed or not, include those on the perfect crystal, but not any shared ones behind its element's energy."]}}